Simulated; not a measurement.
{"formula": "YRh4Ga6", "space_group": "P-6m2", "property": "electric field gradients and quadrupole couplings", "method": {"name": "r²SCAN", "program": "dft", "known_error": "In our tests on 74 crystals, 83 quadrupole couplings of various elements lay typically 10% from the measured ones, and within 25% four times in five, though small ones can be far off."}, "notes": ["The gradients are for atoms at rest. Vzz is the tensor's principal value of largest size. A coupling is the size of eQVzz/h, for the isotope's tabulated quadrupole moment Q (Stone, IAEA, INDC(NDS)-0833, 2021). A site's number counts its element's sites in the structure's order."], "caution": "Some of these results are doubtful; see the notes after them.", "values": {"sites": {"Y": {"Vzz_1e21_V_per_m2": -4.92, "asymmetry": 0.0}, "Rh1": {"Vzz_1e21_V_per_m2": -0.91, "asymmetry": 0.0}, "Rh2": {"Vzz_1e21_V_per_m2": -6.41, "asymmetry": 0.59}, "Ga1": {"Vzz_1e21_V_per_m2": -3.72, "asymmetry": 0.04, "Vzz_axis": "along c", "isotope": "69Ga", "quadrupole_coupling_size_MHz": 15.4, "highest_NQR_line_MHz": 7.7}, "Ga2": {"Vzz_1e21_V_per_m2": 4.25, "asymmetry": 0.08, "Vzz_axis": "along c", "isotope": "69Ga", "quadrupole_coupling_size_MHz": 17.6, "highest_NQR_line_MHz": 8.8}}}, "structure": {"cell": {"a": 7.313, "c": 3.829}, "sites": [["Y", "1a", 0, 0, 0], ["Rh", "1c", "1/3", "2/3", 0], ["Rh", "3k", 0.7973, 0.2027, 0.5], ["Ga", "3j", 0.5335, 0.4665, 0], ["Ga", "3k", 0.1941, 0.8059, 0.5]], "relaxed_in": "r²SCAN", "starting_structure": "a calculated one from the Alexandria database"}, "ground_state": {"method": "r²SCAN", "program": "dft", "energy_above_hull_meV_per_atom": 98, "magnetic_order": "none"}, "notes_on_the_results": {"notes": ["By Löwdin's projections, Ga1's p orbital along the axis of Vzz holds 0.71 electrons, and the two across it 0.68 each on average; Ga2's p orbital along the axis of Vzz holds 0.66 electrons, and the two across it 0.72 each on average. These counts move charge from anions to cations, so they compare only between sites with like neighbours, and to about 0.03 electron. In our tests an imbalance of under 0.2 electron followed the gradient poorly.", "At Y, Rh1 and Rh2, a coarser mesh of k-points may change the gradient by up to a quarter, or by 0.04 × 10²¹ V/m² where it is small."]}, "run_times": {"this_property": ["r²SCAN single point with electric field gradients (11 atoms, 1,377 k-points): 19 s on 16 vCPUs (Intel Xeon).", "r²SCAN single point with electric field gradients (11 atoms, 637 k-points): 48 s on 4 vCPUs (Intel Xeon).", "r²SCAN single point (11 atoms, 637 k-points): 79 s on 4 vCPUs (Intel Xeon).", "Together these used 14 vCPU-minutes."]}}